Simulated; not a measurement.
{"formula": "Cs2Ba2NpO6", "space_group": "C2/m", "property": "relaxed structure and formation energy", "method": {"name": "r²SCAN+U (U = 1 eV on Np)", "program": "dft", "known_error": "On 18 oxides and halides of Np and Pu in our tests, each left out of the fit of its elements' energies, it missed measured formation enthalpies by 0.04 eV per atom on average, but, partly against estimated enthalpies, it put some halides 0.05 to 0.27 too low."}, "notes": ["A learned potential took the relaxation's first steps, and DFT finished it. No distortion of lower symmetry was looked for, except any that an order of spins or orbitals brings, so the crystal may be unstable against one.", "The values with spin–orbit coupling rest on a further run, with no atom moved and the spins started along c. All the others leave it out.", "The hull is built from a list of measured and predicted phases of these elements, in the same method. Most of those were relaxed by a learned potential and then loosely by DFT, which in a few left the potential's cell as it was.", "The energies of the metals with a U, and of O₂, F₂ and Cl₂, each have a shift that is fitted to measured formation enthalpies.", "A label such as O1 counts that element's sites, in the structure's order.", "The formation energy is relative to bcc Cs, bcc Ba, Np's fitted energy and O₂'s fitted energy.", "Our list of phases has no other structure of this formula, so none was compared.", "The moments on neptunium are the spins alone, without the orbital moment, which opposes the spin and is usually as large or larger. The real moments on neptunium, and their order, may be quite different, or they may vanish.", "Neptunium has no stable isotope, so this crystal is radioactive.", "The formation energy isn't corrected for spin–orbit coupling.", "In our tests on NpO₂ and PuO₂, the gap in r²SCAN+U was 0.9 to 1.4 eV too narrow (against the measured gaps in McCleskey et al., J. Appl. Phys. 113, 013515, 2013).", "With spin–orbit coupling a gap in r²SCAN+U is usually too narrow, so it needn't be nearer the real one than the gap without.", "r²SCAN+U can choose the wrong magnetic order, or give one to a crystal that really has none."], "caution": "Some of these results are doubtful; see the notes after them.", "structure": {"cell": {"a": 6.688, "b": 11.178, "c": 7.176, "beta": 106.14}, "sites": [["Cs", "4g", 0, 0.1684, 0], ["Ba", "4h", 0, 0.3377, 0.5], ["Np", "2c", 0, 0, 0.5], ["O", "4i", 0.2031, 0, 0.3262], ["O", "8j", 0.1811, 0.1374, 0.6601]], "relaxed_in": "r²SCAN+U (U = 1 eV on Np)", "before_relaxation": {"source": "a calculated one from the Alexandria database", "space_group": "C2/m", "cell": {"a": 6.735, "b": 11.313, "c": 7.26, "beta": 105.32}, "sites": [["Cs", "4g", 0, 0.1649, 0], ["Ba", "4h", 0, 0.3372, 0.5], ["Np", "2c", 0, 0, 0.5], ["O", "4i", 0.2052, 0, 0.3267], ["O", "8j", 0.1783, 0.1364, 0.6597]]}}, "values": {"formation_energy_eV_per_atom": -2.725, "energy_above_hull_meV_per_atom": 28, "band_gap_eV": 3.05, "gap_is_direct": true, "least_direct_gap_eV": 3.05, "density_g_per_cm3": 5.63, "volume_Å3_per_atom": 23.42, "magnetic_order": "ferromagnetic", "kind_of_order_is_decided_in_this_method": false, "net_moment_μB_per_formula_unit": 1.0, "band_gap_with_spin_orbit_eV": 2.71, "dimensions_of_bonding": 3, "is_polar": false, "nearest_neighbours_Å": {"Np–O": 2.08, "Ba–O": 2.65, "Cs–O": 3.02}, "neighbours": {"Cs": "6 O (2 at 3.02, 2 at 3.03 and 2 at 3.51 Å)", "Ba": "6 O (2 at 2.65, 2 at 2.70 and 2 at 2.72 Å)", "Np": "6 O (2 at 2.08 and 4 at 2.09 Å) [NpO₆ octahedron, angles 85 to 95°]", "O1": "1 Np at 2.08 Å, 2 Ba at 2.72 Å and 2 Cs at 3.02 Å", "O2": "1 Np at 2.09 Å, 2 Ba at 2.65 and 2.70 Å and 2 Cs at 3.03 and 3.51 Å"}, "shortest_distances_of_other_pairs_Å": {"Ba–Ba": 3.63, "Cs–Cs": 3.77, "Ba–Np": 3.77}, "lowest_mixture_of_other_formulas": [{"formula": "Ba3NpO6", "space_group": "P2_1/c", "share_of_atoms": 0.455, "formation_energy_eV_per_atom": -3.19, "structure_is_from": "our own calculations"}, {"formula": "Cs4NpO5", "space_group": "I4/m", "share_of_atoms": 0.455, "formation_energy_eV_per_atom": -2.3, "structure_is_by_analogy": true}, {"formula": "BaO", "space_group": "Fm-3m", "share_of_atoms": 0.091, "formation_energy_eV_per_atom": -2.833, "structure_is_from": "the Materials Project"}], "energy_above_that_mixture_meV_per_atom": 28}, "notes_on_the_results": {"notes": ["The lowest orders that were compared lie within 1 meV per magnetic atom of each other, so in this method the crystal would order only below about 10 K, if at all, unless other pairs of spins couple more strongly.", "Through its 6 O, Ba shares edges with 3 Ba and 3 Np. Through its 6 O, Np shares edges with 6 Ba. That count leaves out Cs.", "The magnetic order is undecided, since the lowest states are too close to rank with confidence.", "Occupations of the f shells' natural orbitals, out of 1 for each spin, with U = 1 eV on Np: Np, majority 1.00, 0.37, 0.36 × 2, 0.15, 0.13, 0.12 and minority 0.27, 0.25 × 2, 0.14, 0.12 × 2, 0.00. These 5f orbitals are found without spin–orbit coupling, which would mix them, so the real states are combinations of them.", "The electrons with a U may settle in several states, and this is the lowest that a search found in this cell.", "The band gap is direct, at the zone-boundary point k = (0, 1, 0). Both edges of the gap belong to the majority spin. Here k is in the reciprocal axes of the conventional cell."]}, "run_times": {"relaxation_and_ground_state": ["The learned potential PET-OMat, first guess at the structure, which DFT may not use (11 atoms): 10 s on 4 vCPUs (AMD EPYC).", "r²SCAN+U single point, 13 runs: from 17 s (11 atoms, 32 k-points, spin-polarised, light settings) to 45 s (22 atoms, 16 k-points, spin-polarised, light settings) on 4 vCPUs, summing to 6.5 min.", "r²SCAN+U single point, 6 runs (spin-polarised): from 18 s (22 atoms, 20 k-points, light settings) to 94 s (22 atoms, 96 k-points) on 16 vCPUs (Intel Xeon), summing to 4.2 min.", "r²SCAN+U search for the lowest filling of the orbitals, 2 runs (11 atoms, 12 k-points, spin-polarised, light settings): 11 to 95 s each on 4 vCPUs (AMD EPYC).", "r²SCAN+U relaxation (11 atoms, 32 k-points, spin-polarised, 6 steps): 47 s on 16 vCPUs (Intel Xeon).", "r²SCAN+U single point with band energies, 2 runs (11 atoms, 192 k-points, spin-polarised): 54 s (bands at 18 k-points) and 62 s (bands at 83 k-points) on 16 vCPUs (Intel Xeon).", "r²SCAN+U single point with band energies (11 atoms, 3×3×3 k-mesh, bands at 13 k-points, spin-polarised): 38 s on 4 vCPUs (Intel Xeon).", "r²SCAN+U+SOC single point with band energies, 2 runs (11 atoms, 3×3×3 k-mesh): 60 s (bands at 13 k-points) and 2.7 min (with a search for the band edges over many further k-points) on 16 vCPUs (Intel Xeon).", "Together these used 3.4 vCPU-hours."]}}